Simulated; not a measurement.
{"formula": "Ti2Se3", "space_group": "C2/c", "property": "orbital make-up of the electronic states", "method": {"name": "r²SCAN, with Löwdin's projections of the states", "program": "our DFT code", "known_error": "In our tests on 61 crystals, our DFT code and VASP agreed within 0.05 eV on a centre and 1 point on a share nine times in ten, but another choice of orbitals often changes a share by 10 to 60% of itself, and typically moves a centre by 0.1 eV, or by 0.3 for an early metal's d and 0.7 for a metal's p."}, "notes": ["Our DFT code projects the states on free atoms' orbitals, made orthogonal by Löwdin's method, and our own script averages over energy, so counts and shares are approximate.", "A shell's centre is the mean energy of the middle 80% of its filled states, over all its element's atoms, and its marks are the means around their 10% and 90% points. Its count includes its share of the bonds, so a formally empty shell has one too.", "Energies are from the Fermi level, and states are counted down to −17 eV. A shell may have gaps between its marks, so its centre is a mean and needn't be a level. Weight in a distant band can pull a mark far out, and the centre too.", "Densities of states are of both spins, and are converged to about 5%, except beside narrow peaks and in dips. Those at the Fermi level are averaged over about 0.1 eV, so beside a steep edge they take in its tail.", "The rest of the states lies in shells that aren't named, such as most elements' outer s, or in no orbital, as between the atoms. Most metals' empty p shells aren't projected on, so their neighbours' counts and shares take in part of that weight.", "These states are calculated without spin–orbit coupling, which would split Se 4p.", "The remaining notes are on the crystal's structure and ground state.", "Without a U, r²SCAN can turn an insulating sulfide or selenide with moments into a metal, as r²SCAN did GaV₄S₈ in our tests, though most such metals had no gap in HSE06 either.", "r²SCAN can give a metal moments that are too large, or that the real one lacks, and can choose the wrong order."], "caution": "The crystal's structure or ground state is in some doubt; see the notes after the results.", "values": {"filled_shells": {"Ti 3d": {"electrons_per_atom": 2.8, "centre_eV": -2.74, "lower_mark_eV": -6.9, "upper_mark_eV": -0.3}, "Se 4p": {"electrons_per_atom": 4.6, "centre_eV": -3.83, "lower_mark_eV": -5.6, "upper_mark_eV": -1.9}}, "states_at_the_fermi_level_per_eV_per_atom": 0.37, "mean_states_per_eV_per_atom_in_ranges_from_the_fermi_level": {"−1.5 to 0 eV": 0.32, "−0.3 to 0 eV": 0.45, "0 to 0.3 eV": 0.45, "0 to 1.5 eV": 1.17}, "shares_at_the_fermi_level_percent": {"Ti 3d": 83, "Se 4p": 14, "the rest": 3}, "states_at_the_fermi_level_per_eV_per_atom_of_its_element": {"Ti 3d": 0.77, "Se 4p": 0.088}}, "structure": {"cell": {"a": 6.369, "b": 10.889, "c": 6.245, "beta": 108.45}, "sites": [["Ti", "4e", 0, 0.2399, 0.25], ["Ti", "4e", 0, 0.928, 0.25], ["Se", "4c", 0.25, 0.25, 0], ["Se", "8f", 0.2412, 0.4178, 0.4987]], "relaxed_in": "r²SCAN", "starting_structure": "a calculated one from the Alexandria database"}, "ground_state": {"method": "r²SCAN", "program": "our DFT code", "energy_above_hull_meV_per_atom": 85, "magnetic_order": "antiferromagnetic"}, "notes_on_the_results": {"notes": ["Within 1.5 eV of the Fermi level the density of states, per eV and atom and averaged over about 0.1 eV, is highest (1.76) at +1.00 eV. Within 1.5 eV of the Fermi level it is lowest (0.067) at −1.10 eV.", "The remaining notes are on the crystal's structure and ground state.", "The crystal lies 85 meV per atom above another structure of this formula, one from OQMD in space group P2_1/m."]}, "run_times": {"this_property": ["Our DFT code, r²SCAN single point with density of states (20 atoms, 144 k-points, 726-point k-mesh for the density of states, spin-polarised): 5.2 min on 16 vCPUs (Intel Xeon)."]}}